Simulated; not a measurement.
{"formula": "Pd4B", "space_group": "I4_1/amd", "property": "relaxed structure and formation energy", "method": {"name": "r²SCAN", "program": "dft", "known_error": "On alloys and other crystals with few anions or none in our tests, it missed measured formation enthalpies by 0.05 eV per atom and volumes by 1.5% on average. Its competing phases and elements may have used any of our builds. Put on one zero, their energies agreed within 0.13 meV per atom in nine of ten, but about one magnetic run in fifty ended in another state."}, "notes": ["A learned potential took the relaxation's first steps, and DFT finished it. No distortion of lower symmetry was looked for, except any that an order of spins or orbitals brings, so the crystal may be unstable against one.", "The hull is built from a list of measured and predicted phases of these elements, in the same method. Most of those were relaxed by a learned potential and then loosely by DFT, which in a few left the potential's cell as it was.", "In our tests the cohesive energies of 22 transition metals missed by 0.4 eV per atom on average, and a compound carries its elements' errors in proportion.", "The states at the Fermi level are averaged over about 0.1 eV."], "structure": {"origin_choice": 2, "cell": {"a": 6.91, "c": 5.744}, "sites": [["Pd", "16h", 0, 0.0273, 0.2353], ["B", "4a", 0, 0.75, 0.125]], "relaxed_in": "r²SCAN", "before_relaxation": {"source": "a calculated one from the Alexandria database", "space_group": "I4_1/amd", "origin_choice": 2, "cell": {"a": 6.932, "c": 5.862}, "sites": [["Pd", "16h", 0, 0.0304, 0.2314], ["B", "4a", 0, 0.75, 0.125]]}}, "values": {"formation_energy_eV_per_atom": -0.168, "energy_above_hull_meV_per_atom": 78, "cohesive_energy_eV_per_atom": 4.69, "band_gap_eV": 0.0, "states_at_fermi_level_per_eV_per_atom": 0.32, "unenhanced_sommerfeld_coefficient_mJ_per_K2_per_mol_of_atoms": 0.75, "density_g_per_cm3": 10.57, "volume_Å3_per_atom": 13.71, "magnetic_order": "none", "dimensions_of_bonding": 3, "is_polar": false, "nearest_neighbours_Å": {"Pd–B": 2.02}, "neighbours": {"Pd": "2 B at 2.02 and 2.58 Å and 11 Pd at 2.70 to 3.08 Å", "B": "8 Pd (4 at 2.02 and 4 at 2.58 Å) [distorted BPd₈ triangular dodecahedron]"}, "lowest_mixture_of_other_formulas": [{"formula": "Pd5B", "space_group": "P2_1/c", "share_of_atoms": 0.6, "formation_energy_eV_per_atom": -0.226, "structure_is_from": "the Materials Project"}, {"formula": "Pd3B", "space_group": "Pnma", "share_of_atoms": 0.4, "formation_energy_eV_per_atom": -0.266, "structure_is_from": "the Materials Project"}], "energy_above_that_mixture_meV_per_atom": 74}, "notes_on_the_results": {"notes": ["The formation energy is relative to fcc Pd (ferromagnetic in r²SCAN, unlike the real metal; the moments lower that metal by about 10 meV per Pd atom) and α-rhombohedral B.", "The crystal lies 78 meV per atom above another structure of this formula, one from Alexandria in space group C2/c. That structure has a formation energy of −0.246 eV per atom and 13.6 Å³ per atom, and is listed with 10 atoms in its primitive cell. On its own mesh of k-points, that structure's gap is zero in r²SCAN.", "No lower state came from starting with parallel spins."]}, "run_times": {"relaxation_and_ground_state": ["The learned potential PET-MAD, first guess at the structure, which DFT may not use (10 atoms): 9 s on 4 vCPUs (AMD EPYC).", "r²SCAN single point, 5 runs (10 atoms): from 7 s (6×6×6 k-mesh, light settings) to 15 s (9×9×9 k-mesh) on 4 vCPUs (AMD EPYC), summing to 55 s.", "r²SCAN relaxation (10 atoms, 256 k-points, 9 steps): 24 s on 4 vCPUs (AMD EPYC).", "r²SCAN single point with band energies (10 atoms, 7×7×7 k-mesh, bands at 150 k-points): 12 s on 16 vCPUs (AMD EPYC).", "Together these used 9.1 vCPU-minutes."]}}